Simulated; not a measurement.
{"formula": "CsPbBr3", "space_group": "Pnma", "property": "dielectric response", "method": {"name": "r²SCAN perturbation theory for the field, and r²SCAN+rVV10 finite displacements for the vibrations, at 0 K", "program": "dft", "known_error": "In our tests of r²SCAN on salts of Pb or Bi, without spin–orbit coupling, the static permittivity was typically 17% from the measured one and up to 68% (12 crystals), and no electronic permittivity under 10 was compared with a measurement."}, "notes": ["The indices and the reflectance, at normal incidence, hold well below the gap and above the vibrations, and the polarisability is by Clausius and Mossotti's relation. A single permittivity is a mean over directions, and the single index and the reflectance follow from the mean electronic permittivity. The principal indices are listed lowest first, and the birefringence is their spread.", "Tensors have x along a and y in the plane of a and b, and a Born tensor is that of the atom at its site's listed position, with a row for each direction of the field. An element's sites are numbered in the structure's order.", "The listed frequencies are harmonic, at Γ and transverse, with each degenerate set given once. Stability away from Γ wasn't calculated.", "The remaining notes are on the crystal's structure and ground state.", "Without spin–orbit coupling, the gap in r²SCAN+rVV10 of a halide of Tl or Pb is typically about 10% too narrow.", "With spin–orbit coupling a gap in r²SCAN+rVV10 is usually too narrow, so it needn't be nearer the real one than the gap without."], "structure": {"cell": {"a": 9.678, "b": 4.562, "c": 16.691}, "sites": [["Cs", "4c", 0.088, 0.25, 0.171], ["Pb", "4c", 0.3379, 0.25, 0.9375], ["Br", "4c", 0.1969, 0.25, 0.7873], ["Br", "4c", 0.3373, 0.25, 0.5011], ["Br", "4c", 0.4684, 0.25, 0.1151]], "relaxed_in": "r²SCAN+rVV10", "starting_structure": "a calculated one from the Materials Project"}, "values": {"static_permittivity": 11.5, "electronic_permittivity": 3.77, "ionic_permittivity": 7.77, "refractive_index": 1.94, "principal_refractive_indices": [1.897, 1.911, 2.015], "birefringence": 0.118, "reflectance_below_the_gap": 0.102, "electronic_polarisability_Å3_per_formula_unit": 21.1, "static_permittivity_tensor": [[7.71, 0, 0], [0, 19.1, 0], [0, 0, 7.81]], "electronic_permittivity_tensor": [[3.6, 0, 0], [0, 4.06, 0], [0, 0, 3.65]], "born_charges_e": [{"site": "Cs", "mean": 1.36, "tensor": [[1.45, 0, -0.07], [0, 1.15, 0], [0.11, 0, 1.47]]}, {"site": "Pb", "mean": 3.13, "tensor": [[2.57, 0, 0.43], [0, 4.04, 0], [0.42, 0, 2.77]]}, {"site": "Br1", "mean": -1.32, "tensor": [[-1.26, 0, -0.56], [0, -0.83, 0], [-0.52, 0, -1.86]]}, {"site": "Br2", "mean": -1.54, "tensor": [[-1.28, 0, -0.41], [0, -2.38, 0], [-0.36, 0, -0.97]]}, {"site": "Br3", "mean": -1.63, "tensor": [[-1.49, 0, -0.11], [0, -1.98, 0], [-0.1, 0, -1.41]]}], "infrared_active_frequencies_cm-1": [21, 35, 36, 42, 44, 45, 61, 64, 72, 73, 76, 81, 85, 90, 92, 100, 109, 111, 118, 119, 133, 151], "permittivity_that_each_adds": [0.0, 0.0, 0.33, 0.16, 0.05, 0.2, 4.18, 0.1, 0.28, 0.03, 0.46, 0.0, 0.41, 0.36, 0.27, 0.05, 0.28, 0.29, 0.05, 0.07, 0.2, 0.01], "other_optical_frequencies_cm-1": [22, 24, 28, 32, 33, 35, 37, 40, 41, 48, 50, 53, 59, 60, 63, 63, 64, 66, 67, 67, 70, 76, 77, 78, 85, 85, 100, 103, 103, 110, 115, 121, 123, 142, 151], "highest_polar_longitudinal_frequency_cm-1": 155}, "measured": ["Measured: static permittivity 20.5 (MHz dielectric measurement)."], "ground_state": {"method": "r²SCAN+rVV10", "program": "dft", "energy_above_hull_meV_per_atom": 0, "magnetic_order": "none"}, "notes_on_the_results": {"notes": ["Of the 7.77 that the ions add to the mean permittivity, 4.18 comes from the vibration at 61 cm⁻¹ (kinetic energy 71% Br and 28% Pb). The lowest vibration that adds 0.1 or more is at 36 cm⁻¹ (43% Cs, 35% Pb and 22% Br), and adds 0.33. The polar vibrations' mean frequency, weighted by what each adds and taken over inverse squares, is 63 cm⁻¹.", "The lowest optical vibration's kinetic energy is 52% Pb and 41% Br, and the highest one's 73% Br and 25% Pb.", "The structure's symmetry forbids piezoelectricity.", "The remaining notes are on the crystal's structure and ground state.", "Another structure of this formula, a measured one (COD 4510745) in space group Pnma too but with its atoms arranged differently, lies 14 meV per atom above the crystal."]}, "run_times": {"this_property": ["r²SCAN+rVV10 finite-difference Γ-point phonons with their ground state (20 atoms, 16 k-points): 81 s on 16 vCPUs (AMD EPYC).", "r²SCAN DFPT permittivity and Born charges with their ground state (20 atoms, 16 k-points, further k-points of its own for the field's response): 25 s on 16 vCPUs (AMD EPYC).", "Together these used 28 vCPU-minutes."]}}